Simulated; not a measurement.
{"formula": "BaSrInWO6", "space_group": "C2/c", "property": "band gap and magnetic moments under pressure", "method": {"name": "r²SCAN+U (U = 3 eV on W), from cells of slightly less and more volume with the shape and atoms relaxed, at 0 K", "program": "dft", "known_error": "In our tests of r²SCAN on nine mostly stiff crystals without moments, the gap's dE/d ln V was on average 1.0 eV from the measured one and its dE/dP 7 meV per GPa, though a soft crystal's error per GPa can be many times that, and those tests say nothing of a magnet's slopes."}, "notes": ["The slopes leave out spin–orbit coupling, which can change them.", "The remaining notes are on the crystal's structure and ground state.", "The gap in r²SCAN+U may be too narrow, but a U on Mo or W can also open a gap in a crystal that is really a metal.", "The magnetic orders were compared without spin–orbit coupling, which is strong on W, and can change which is lowest.", "r²SCAN+U can choose the wrong magnetic order, or give one to a crystal that really has none.", "A U can give moments to a compound with one d electron that really has none, as it does the metal SrVO₃, and VO₂, whose ions really pair."], "structure": {"cell": {"a": 8.242, "b": 8.125, "c": 8.25, "beta": 90.02}, "sites": [["Ba", "4e", 0, 0.5062, 0.25], ["Sr", "4e", 0, 0.0084, 0.25], ["In", "4c", 0.25, 0.25, 0], ["W", "4d", 0.25, 0.25, 0.5], ["O", "8f", 0.008, 0.2249, 0.5339], ["O", "8f", 0.2151, 0.2422, 0.2578], ["O", "8f", 0.2324, 0.4841, 0.4989]], "relaxed_in": "r²SCAN+U (U = 3 eV on W)", "starting_structure": "a calculated one from the Alexandria database"}, "values": {"gap_slope_with_pressure_meV_per_GPa": -8.7, "gap_slope_with_log_volume_eV": 1.38, "least_direct_gap_slope_with_log_volume_eV": 1.36, "log_moment_slope_with_log_volume": 0.27, "hydrostatic_bulk_modulus_GPa": 158}, "ground_state": {"method": "r²SCAN+U", "program": "dft", "energy_above_hull_meV_per_atom": 41, "band_gap_eV": 1.59, "band_gap_with_spin_orbit_eV": 1.58, "magnetic_order": "antiferromagnetic"}, "notes_on_the_results": {"notes": ["With 2% less and more volume (steps of 0.02 in ln V), and the shape and atoms relaxed, in the same magnetic order, the pressure changes by +3.31 and −3.02 GPa, which is a bulk modulus of 158 GPa. Each 1% of volume changes a by 0.37%, b by 0.29% and c by 0.34%, and the angles too.", "The r²SCAN+U gap changes by −27 meV when squeezed and by +28 meV when stretched, so dE/d ln V is 1.38 eV and dE/dP is −8.7 meV per GPa.", "The least direct gap changes by −27 meV when squeezed and by +28 meV when stretched, so its dE/d ln V is 1.36 eV and its dE/dP is −8.6 meV per GPa.", "The integral of the spin density's size, which is 0.11 μB per atom, changes by −0.55% when squeezed and by +0.52% when stretched, so d ln m/d ln V is 0.27.", "The remaining notes are on the crystal's structure and ground state.", "The crystal's relaxation began in space group P-1 with 20 atoms in the primitive cell, and ended within 0.03 Å of the higher symmetry of space group C2/c."]}, "run_times": {"this_property": ["r²SCAN+U relaxation in a fixed cell, 9 runs (20 atoms, 150 k-points, spin-polarised): from 76 s (4 steps) to 2.5 min (7 steps) on 16 vCPUs (AMD EPYC), summing to 17 min.", "r²SCAN+U single point with band energies, 3 runs (20 atoms, 150 k-points, bands at 37 k-points, spin-polarised): 33 to 48 s each on 16 vCPUs (AMD EPYC), summing to 2.0 min.", "Together these used 5.1 vCPU-hours."]}}